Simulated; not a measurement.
{"material": "amorphous Zn₆₂Sn₃₈ oxide", "family": "amorphous oxide semiconductors", "design": {"base": "Zn", "second": "Sn", "second_percent": 38, "third": null, "third_percent": 0, "fourth": null, "fourth_percent": 0}, "nominal_atomic_percent": {"O": 57.98, "Sn": 15.97, "Zn": 26.05}, "method": "One cell of this glass, which learned potentials quenched from the melt and DFT then relaxed. One cell's values scatter about the glass's. Springs kept the hot anions from pairing. So fast a quench leaves more disorder than a real glass has, and the composition may really crystallise or unmix. VASP then calculated the cells in r²SCAN+rVV10 at one k-point, without spin. A cell counts as relaxed if no force is over 0.15 eV/Å. A learned potential proposes how the ions follow a strain or a field, and directions in which it slides are pinned. That can leave one cell's modulus a fifth too high. The moduli are Voigt's averages, an upper bound. Neighbours are counted within 1.32 times the cation's usual distance to its three nearest anions, and their means are over the cations. The mean bond length averages each kind of bond's median. The formation energy is from the elements' crystals and molecules, whose runs had their own cutoff and k-meshes, with no correction. The electrons' responses are plain r²SCAN's. The spectrum is of independent electrons on a finer mesh, with the empty bands raised by HSE06's shift. Tauc's line is fitted where α is 30,000 to 200,000 per cm, and no gap is given where it ends well below the cells' lowest transitions. The index is at 633 nm, from ε∞ in a finite field, with that spectrum's dispersion.", "check_against_measurements": {"summary": "Against measurements on dense films and bulk glasses of oxides and oxynitrides, this method's mean error, and its root-mean-square error in a change, were: density 1% low and 5% (45 cases); Young's modulus 18% low and 21% (29 cases); index 1% high and 3% (34 cases); dielectric constant κ 3% low and 37% (76 cases); Tauc gap 13% low and 23% (31 cases, and 1 with no value). Over amorphous materials of all sorts, they were 1% high and 2% for 50 bond lengths, and 1% high and 13% for 53 coordination numbers. No formation energy or thermal conductivity was compared.", "properties": {"density": {"bar": "met", "least_change_taken_as_resolved": "12%"}, "Young's modulus": {"bar": "missed, with an error in a change of 21% (23% among films), against a bar of 11% and 64% for predicting no change", "least_change_taken_as_resolved": "26%"}, "refractive index": {"bar": "missed, with an error in a change of 4.1% among films, against a bar of 3.5% and 19% for predicting no change", "least_change_taken_as_resolved": "7%"}, "dielectric constant κ": {"bar": "missed, with an error in a change of 37% (45% among films), against a bar of 15% and 90% for predicting no change", "least_change_taken_as_resolved": "57%"}, "mean bond length": {"bar": "missed, with an error in a change of 2.7% among films, against a bar of 2% and 22% for predicting no change", "least_change_taken_as_resolved": "4%"}, "mean coordination number": {"bar": "missed, with an error in a change of 13% (15% among films), against a bar of 10% and 69% for predicting no change", "least_change_taken_as_resolved": "17%"}}}, "atoms_in_the_cell": {"O": 58, "Sn": 16, "Zn": 26}, "density_g_per_cm3": 6.25, "youngs_modulus_gpa": 126.879, "mean_coordination": 5.0, "mean_bond_length_angstrom": 2.032, "formation_energy_ev_per_atom": -1.693, "bulk_modulus_gpa": 123.165, "shear_modulus_gpa": 47.76, "failures": [], "structure_from_the_learned_potential": {"cubic_cell_side_angstrom": 10.651, "positions_angstrom": {"O": [[1.781, 4.461, 4.322], [3.641, 10.175, 2.218], [9.829, 6.452, 0.847], [10.095, 9.885, 7.549], [2.545, 5.587, 6.966], [7.851, 3.895, 7.906], [9.442, 5.497, 3.505], [10.255, 7.119, 7.955], [10.078, 0.768, 10.105], [0.46, 7.188, 4.895], [6.054, 2.871, 10.533], [2.471, 3.071, 8.587], [9.094, 8.561, 3.137], [5.996, 2.03, 3.167], [3.88, 1.566, 10.476], [6.713, 1.267, 5.929], [4.308, 8.465, 9.175], [4.843, 0.435, 8.097], [8.433, 1.187, 2.16], [8.847, 3.224, 0.404], [6.792, 10.132, 3.406], [10.465, 4.572, 6.291], [7.164, 4.654, 2.28], [8.515, 3.23, 4.488], [7.655, 1.218, 8.903], [5.105, 3.68, 8.201], [1.996, 6.914, 9.615], [3.312, 7.722, 4.512], [6.777, 7.507, 1.02], [2.674, 4.51, 0.44], [7.735, 6.36, 8.874], [1.911, 10.382, 10.219], [5.158, 5.341, 10.486], [2.328, 8.513, 7.164], [10.342, 4.605, 8.958], [2.017, 0.603, 7.498], [4.164, 7.445, 1.485], [6.346, 6.729, 3.735], [10.41, 2.078, 7.827], [8.067, 6.301, 5.998], [1.299, 2.279, 0.363], [4.267, 4.802, 2.816], [7.256, 9.204, 8.27], [1.586, 6.127, 2.252], [0.906, 9.819, 5.28], [3.788, 3.004, 5.649], [6.06, 4.302, 5.377], [9.27, 0.337, 4.917], [0.768, 2.067, 4.991], [9.096, 9.099, 0.099], [3.803, 0.35, 5.056], [0.145, 3.492, 2.431], [5.012, 6.542, 7.07], [0.597, 0.462, 2.112], [2.938, 2.309, 2.671], [6.333, 8.652, 5.806], [1.023, 8.641, 2.184], [6.255, 10.231, 0.377]], "Sn": [[9.111, 5.463, 7.518], [3.353, 7.051, 8.141], [2.282, 4.219, 2.381], [7.551, 5.162, 4.364], [5.82, 1.022, 9.78], [7.67, 1.27, 4.146], [8.746, 10.189, 9.073], [10.119, 1.917, 1.273], [0.07, 0.774, 6.312], [10.527, 7.112, 2.822], [10.501, 3.813, 4.462], [0.36, 8.276, 6.577], [5.621, 6.008, 1.815], [4.04, 3.588, 9.962], [1.228, 1.513, 9.152], [2.561, 0.872, 1.273]], "Zn": [[6.666, 2.959, 6.753], [7.463, 8.469, 4.237], [6.994, 2.748, 1.564], [6.311, 10.283, 6.868], [2.747, 6.497, 0.63], [6.85, 7.474, 7.395], [3.784, 1.589, 6.925], [2.888, 9.419, 5.427], [7.727, 9.757, 1.657], [5.076, 7.31, 5.159], [3.151, 9.941, 8.67], [2.162, 6.187, 5.051], [6.541, 4.792, 9.19], [5.293, 8.533, 0.178], [0.267, 6.182, 9.852], [4.348, 4.617, 6.623], [2.614, 1.865, 4.551], [0.337, 9.579, 0.589], [4.976, 0.234, 3.44], [4.916, 3.397, 4.026], [1.212, 4.244, 7.655], [8.274, 7.273, 10.511], [8.964, 2.823, 9.101], [9.119, 4.775, 1.536], [2.931, 8.395, 2.683], [10.459, 10.022, 3.569]]}}, "structure_relaxed_by_dft": {"cubic_cell_side_angstrom": 10.635, "positions_angstrom": {"O": [[1.777, 4.451, 4.318], [3.638, 10.166, 2.21], [9.817, 6.446, 0.853], [10.079, 9.865, 7.55], [2.539, 5.573, 6.967], [7.844, 3.881, 7.89], [9.427, 5.484, 3.501], [10.25, 7.095, 7.948], [10.043, 0.803, 10.074], [0.449, 7.176, 4.888], [6.041, 2.882, 10.51], [2.479, 3.057, 8.569], [9.073, 8.551, 3.128], [5.992, 2.03, 3.156], [3.871, 1.568, 10.467], [6.701, 1.262, 5.92], [4.307, 8.457, 9.161], [4.824, 0.436, 8.083], [8.436, 1.171, 2.166], [8.81, 3.219, 0.412], [6.782, 10.112, 3.411], [10.45, 4.567, 6.276], [7.144, 4.656, 2.273], [8.5, 3.216, 4.476], [7.628, 1.218, 8.875], [5.094, 3.671, 8.179], [1.988, 6.919, 9.607], [3.303, 7.7, 4.511], [6.78, 7.519, 1.027], [2.666, 4.511, 0.431], [7.732, 6.341, 8.869], [1.9, 10.366, 10.202], [5.145, 5.354, 10.46], [2.324, 8.486, 7.16], [10.329, 4.579, 8.954], [2.007, 0.6, 7.473], [4.163, 7.45, 1.487], [6.337, 6.727, 3.733], [10.402, 2.089, 7.794], [8.058, 6.294, 5.993], [1.292, 2.288, 0.353], [4.26, 4.802, 2.801], [7.245, 9.18, 8.263], [1.581, 6.123, 2.241], [0.914, 9.802, 5.272], [3.772, 3.003, 5.629], [6.048, 4.299, 5.369], [9.247, 0.312, 4.924], [0.754, 2.047, 4.957], [9.104, 9.084, 0.096], [3.806, 0.351, 5.054], [0.151, 3.488, 2.42], [5.008, 6.527, 7.065], [0.605, 0.465, 2.102], [2.942, 2.314, 2.659], [6.319, 8.639, 5.803], [1.023, 8.633, 2.2], [6.266, 10.229, 0.376]], "Sn": [[9.1, 5.447, 7.513], [3.355, 7.03, 8.144], [2.277, 4.22, 2.375], [7.538, 5.158, 4.357], [5.803, 1.027, 9.76], [7.661, 1.262, 4.139], [8.724, 10.178, 9.066], [10.101, 1.918, 1.269], [0.069, 0.764, 6.299], [10.508, 7.1, 2.823], [10.483, 3.802, 4.451], [0.357, 8.263, 6.57], [5.615, 6.017, 1.812], [4.032, 3.59, 9.944], [1.224, 1.515, 9.131], [2.551, 0.875, 1.271]], "Zn": [[6.634, 2.949, 6.754], [7.463, 8.457, 4.25], [6.994, 2.741, 1.553], [6.288, 10.265, 6.859], [2.749, 6.5, 0.632], [6.836, 7.456, 7.387], [3.773, 1.594, 6.91], [2.898, 9.402, 5.428], [7.717, 9.7, 1.671], [5.065, 7.295, 5.157], [3.138, 9.922, 8.643], [2.15, 6.173, 5.057], [6.538, 4.778, 9.176], [5.287, 8.542, 0.179], [0.27, 6.161, 9.849], [4.334, 4.613, 6.597], [2.605, 1.85, 4.534], [0.347, 9.539, 0.589], [4.974, 0.235, 3.433], [4.903, 3.388, 4.014], [1.208, 4.222, 7.637], [8.267, 7.267, 10.489], [8.954, 2.808, 9.088], [9.095, 4.774, 1.53], [2.931, 8.389, 2.689], [10.456, 10.007, 3.559]]}}, "run_times": ["melt and quench on the learned potential PET-MAD-S 1.6 (with VASP's single points, to correct its pressure), 6 runs (100 atoms): 2,680 to 5,423 s each on 16 vCPUs (AMD EPYC, Intel Xeon).", "r²SCAN+rVV10 relaxation in VASP, 6 runs (100 atoms): 852 to 1,235 s each on 16 vCPUs (AMD EPYC, Intel Xeon).", "r²SCAN response to a field in VASP, 4 runs (100 atoms): 1,831 to 2,826 s each on 16 vCPUs (AMD EPYC, Intel Xeon).", "r²SCAN+rVV10 force constants in VASP, 4 runs (100 atoms): 1,451 to 2,367 s each on 16 vCPUs (AMD EPYC, Intel Xeon).", "r²SCAN+rVV10 elastic constants in VASP, 6 runs (100 atoms): 2,234 to 4,040 s each on 16 vCPUs (AMD EPYC, Intel Xeon).", "HSE06 levels in VASP, 4 runs (100 atoms): 333 to 401 s each on 16 vCPUs (AMD EPYC).", "r²SCAN optical spectrum in VASP, 4 runs (100 atoms): 1,549 to 1,960 s each on 16 vCPUs (AMD EPYC, Intel Xeon)."]}